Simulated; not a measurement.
{"formula": "Mn3Pd4Zn", "space_group": "I4/mmm", "property": "electric field gradients and quadrupole couplings", "method": {"name": "r²SCAN", "program": "our DFT code", "known_error": "In our tests on 74 crystals, none a known magnet or with a U, 83 quadrupole couplings lay typically 10% from the measured ones, but small ones can be far off, and in four salts with nearly degenerate d orbitals Fe's Mössbauer splittings were mostly 1.6 to 3 times too large."}, "notes": ["The gradients are for atoms at rest. Vzz is the tensor's principal value of largest size. A coupling is the size of eQVzz/h, for the isotope's tabulated quadrupole moment Q (Stone, IAEA, INDC(NDS)-0833, 2021). A site's number counts its element's sites in the structure's order.", "The gradient at Pd is what is left of large parts that cancel. In our repeats of gradients over 0.3 × 10²¹ V/m² that passed our other checks, our DFT code's and VASP's sizes differed by over a quarter at 3 of 36 sites of Pd and 12 of 55 of Pt.", "The gradients are those of the magnetic state, whose order, uneven filling of the orbitals or slight distortion can give a site a gradient or an asymmetry that the structure's symmetry forbids. Where it makes a site's atoms differ, the largest is given. An NQR line leaves out the hyperfine field of that order, which would split it.", "The remaining notes are on the crystal's structure and ground state.", "r²SCAN can give a metal moments that are too large, or that the real one lacks, and can choose the wrong order.", "r²SCAN's large moments on Mn made several metals' volumes over 5% too large in our tests."], "caution": "Some of these results are doubtful; see the notes after them.", "structure": {"cell": {"a": 4.056, "c": 14.152}, "sites": [["Mn", "2a", 0, 0, 0], ["Mn", "4e", 0, 0, 0.2507], ["Pd", "8g", 0, 0.5, 0.123], ["Zn", "2b", 0, 0, 0.5]], "relaxed_in": "r²SCAN", "starting_structure": "a calculated one from the Alexandria database"}, "values": {"sites": {"Mn1": {"Vzz_1e21_V_per_m2": -2.02, "asymmetry": 0.0, "Vzz_axis": "along c", "isotope": "55Mn", "quadrupole_coupling_size_MHz": 16.1, "highest_NQR_line_MHz": 4.83}, "Mn2": {"Vzz_1e21_V_per_m2": -1.55, "asymmetry": 0.0, "Vzz_axis": "along c", "isotope": "55Mn", "quadrupole_coupling_size_MHz": 12.4, "highest_NQR_line_MHz": 3.71}, "Pd": {"Vzz_1e21_V_per_m2": 4.82, "asymmetry": 0.25, "isotope": "105Pd", "quadrupole_coupling_size_MHz": 76.9, "highest_NQR_line_MHz": 22.8}, "Zn": {"Vzz_1e21_V_per_m2": -0.75, "asymmetry": 0.0, "isotope": "67Zn", "quadrupole_coupling_size_MHz": 2.2, "highest_NQR_line_MHz": 0.66}}}, "ground_state": {"method": "r²SCAN", "program": "our DFT code", "energy_above_hull_meV_per_atom": 5, "magnetic_order": "antiferromagnetic"}, "notes_on_the_results": {"notes": ["By Löwdin's projections, Mn1's d orbitals hold 5.46 electrons, and dxy + dx²−y² − (dxz + dyz)/2 − dz² is −0.02, with z along the axis of Vzz; Mn2's d orbitals hold 5.43 electrons, and dxy + dx²−y² − (dxz + dyz)/2 − dz² is −0.02, with z along the axis of Vzz. These counts move charge from anions to cations, so they compare only between sites with like neighbours, and to about 0.03 electron. A positive imbalance makes Vzz more positive, but uneven p orbitals, which aren't counted, often outweigh it.", "At Pd and Zn, a coarser mesh of k-points may change the gradient by up to a quarter, or by 0.04 × 10²¹ V/m² where it is small."]}, "run_times": {"this_property": ["Our DFT code, r²SCAN single point with electric field gradients, 2 runs (16 atoms, spin-polarised): 47 s (392 k-points) and 2.1 min (768 k-points) on 16 vCPUs (AMD EPYC).", "Our DFT code, r²SCAN single point (16 atoms, 392 k-points, spin-polarised): 61 s on 16 vCPUs (AMD EPYC).", "Together these used 62 vCPU-minutes."]}}